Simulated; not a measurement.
{"formula": "Y3CrO6", "space_group": "R-3", "property": "effective masses", "method": {"name": "r²SCAN+U without spin–orbit coupling or phonons, as the bare bands' conductivity masses, averaged over each edge's carriers at 300 K", "program": "The DFT code and BoltzTraP2 26.3.1"}, "notes": ["A carrier's mass is the harmonic mean over directions.", "The distance to the next band is the least at one k-point, among the states within 0.1 eV of the edge.", "A density-of-states mass is that of one band with both spins which would hold as many carriers.", "The moments are held in their order, which a real crystal may have lost at 300 K. Another order, even of nearly the same energy, can halve or double a heavy mass.", "These masses can depend strongly on the U, and with the same U two codes differed by a quarter in one of our tests. Real carriers in such a crystal may hop as small polarons, which are left out.", "Coordinates of k are in the reciprocal axes of the conventional cell.", "The remaining notes are on the crystal's structure and ground state.", "In our tests on oxides, the gap in r²SCAN with a U missed measured ones by 0.5 eV on average, and was about as often too wide as too narrow.", "r²SCAN+U can choose the wrong magnetic order, or give one to a crystal that really has none."], "caution": "Some of these results are doubtful; see the notes after them.", "structure": {"cell": {"a": 9.345, "c": 10.662}, "sites": [["Y", "18f", 0.0426, 0.2676, 0.2017], ["Cr", "3a", 0, 0, 0], ["Cr", "3b", 0, 0, 0.5], ["O", "18f", 0.0279, 0.1841, 0.8868], ["O", "18f", 0.0284, 0.2021, 0.4031]], "relaxed_in": "r²SCAN+U (U = 1 eV on Cr)", "starting_structure": "a calculated one from the Alexandria database"}, "values": {"electron_mass_mₑ": 6.2, "electron_masses_by_direction_mₑ": {"in the ab plane": 6.9, "along c": 5.1}, "electron_density_of_states_mass_mₑ": 5.5, "effective_density_of_conduction_states_at_300_K_per_cm3": 3.2e+20, "conduction_bottom_at": "zone-boundary point k = (0.5, 0.5, 0)", "distance_to_the_next_conduction_band_of_its_spin_eV": 0.0, "distance_to_the_conduction_bottom_of_the_other_spin_eV": 0.55, "hole_mass_mₑ": 6.6, "hole_masses_by_direction_mₑ": {"in the ab plane": 5.9, "along c": 8.4}, "hole_density_of_states_mass_mₑ": 7.7, "effective_density_of_valence_states_at_300_K_per_cm3": 5.4e+20, "valence_top_at": "zone-boundary point k = (0.5, 0.5, 0)", "distance_to_the_next_valence_band_of_its_spin_eV": 0.0, "distance_to_the_valence_top_of_the_other_spin_eV": 1.14}, "ground_state": {"method": "r²SCAN+U", "program": "dft", "energy_above_hull_meV_per_atom": 30, "magnetic_order": "ferromagnetic", "kind_of_order_is_decided_in_this_method": false}, "notes_on_the_results": {"notes": ["The remaining notes are on the crystal's structure and ground state.", "The magnetic order is undecided, since the lowest states are too close to rank with confidence."], "on_the_method": {"known_error": "We have no test on magnets or on bands as narrow as its electrons' and holes', whose masses depend strongly on the functional and the U, and whose real carriers often hop as small polarons."}}, "run_times": {"this_property": ["r²SCAN+U single point with band energies, 5 runs (20 atoms, 160 k-points, spin-polarised): from 20 s (bands at 35 k-points) to 69 s (bands at 320 k-points) on 16 vCPUs (AMD EPYC), summing to 4.3 min.", "BoltzTraP2, band interpolation and Boltzmann transport (20 atoms, 9 bands, 535 irreducible k-points): 7 s on 4 vCPUs (AMD EPYC).", "Together these used 69 vCPU-minutes."]}}